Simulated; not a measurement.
{"formula": "SmMn2Si2", "space_group": "I4/mmm", "property": "surface energy and work function", "of": {"face": "(0 0 1)", "terminations": ["Sm, with Si at 1.21 Å beneath it as cut", "Si, with 2 Mn at 1.39 Å beneath it as cut"]}, "method": {"name": "r²SCAN on a slab", "program": "our DFT code", "known_error": "In our r²SCAN tests on four faces of Fe and Ni, work functions were 0.25 to 1.0 eV too low, and Fe's mean surface energy matched measurement; other magnets' are untested."}, "notes": ["The slab was started in the crystal's magnetic order, and no other was tried at the face.", "The surface stress is rough: in our test on one face of a metal, it went from 0.8 to 1.9 N/m with the mesh and the thickness.", "The moments are sizes, for each element's outermost atoms, however deep those lie. Each is within a sphere whose radius is about 0.4 of its atom's shortest bond, so a change in that bond at the face changes the value by that alone.", "The cut breaks 24.0 Sm–Mn (3.31 Å), 24.0 Sm–Si (3.13 Å) and 6.0 Si–Si (2.43 Å) bonds per nm², for the two new faces together.", "The slab's two sides differ, so its energy and stress are their means, and any pair of numbers is in the order of the terminations.", "The slab is bare and stoichiometric. A learned potential (PET-OMat) chose its cut and starting positions, from which r²SCAN relaxed it, with its middle held. A reconstruction may have been missed, and no other thickness was tried.", "The remaining notes are on the crystal's structure and ground state.", "Sm is calculated as trivalent, with its 4f electrons held in the core, so their moment and levels are left out. Its PAW file is pslibrary's, regenerated with an added f projector that was set by agreement with VASP.", "r²SCAN can give a metal moments that are too large, or that the real one lacks, and can choose the wrong order.", "r²SCAN's large moments on Mn made several metals' volumes over 5% too large in our tests."], "values": {"mean_surface_energy_J_per_m2": 1.74, "work_function_eV": [2.6, 4.92], "mean_tensile_surface_stress_averaged_over_directions_N_per_m": 0.3, "outer_atoms_move_out_from_slab_middle_A": [{"Sm": -0.23}, {"Si": -0.25}], "moment_within_spheres_of_topmost_atoms_μB": [{"Mn": 3.35}, {"Mn": 3.13}], "their_moment_within_spheres_in_the_crystal_μB": [{"Mn": 3.35}, {"Mn": 3.35}]}, "structure": {"cell": {"a": 4.08, "c": 10.419}, "sites": [["Sm", "2a", 0, 0, 0], ["Mn", "4d", 0, 0.5, 0.25], ["Si", "4e", 0, 0, 0.3836]], "relaxed_in": "r²SCAN", "starting_structure": "a calculated one from the Materials Project", "slab": {"atoms": 10, "thickness_A": 10.4, "surface_cell": {"a": 4.08, "b": 4.08, "gamma": 90.0}}}, "ground_state": {"method": "r²SCAN", "program": "our DFT code", "energy_above_hull_meV_per_atom": 0, "magnetic_order_without_4f_moments": "antiferromagnetic"}, "repeats": [{"of": "a slab", "report": ["VASP repeated this slab, with its atoms where our DFT code left them. Its figures, with our DFT code's in brackets, are: surface energy 1.74 J/m² (1.74 J/m²); surface stress 0.3 N/m (0.3 N/m); work function 2.60 and 4.93 eV (2.60 and 4.92 eV).", "Its runs were for 2 slabs together.", "The f projector that our DFT code uses for Sm was set by agreement with VASP, so the two codes aren't wholly independent here."]}], "notes_on_the_results": {"notes": ["Another cut of this face gives 1.67 J/m²."]}, "run_times": {"this_property": ["The learned potential PET-OMat, first guess at the structure, which DFT may not use (5 atoms): 10 s on 4 vCPUs (AMD EPYC).", "The learned potential PET-OMat, screening and relaxations of candidate slabs, 3 runs (at most 96 atoms): from 24 s (1 face) to 1.9 min (12 faces) on 16 vCPUs, summing to 3.0 min.", "Our DFT code, r²SCAN relaxation in a fixed cell, 5 runs (spin-polarised, cell with vacuum): from 24 s (10 atoms, 81 k-points, 4 steps) to 2.1 min (30 atoms, 36 k-points, 5 steps) on 16 vCPUs (AMD EPYC), summing to 5.1 min.", "Our DFT code, r²SCAN single point, 10 runs (spin-polarised): from 31 s (20 atoms, 100 k-points, cell with vacuum) to 4.8 min (30 atoms, 70 k-points, cell with vacuum) on 16 vCPUs (AMD EPYC), summing to 13 min.", "Together these used 5.7 vCPU-hours.", "These runs were for 5 cuts of its faces together."]}}